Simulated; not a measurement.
{"material": "amorphous La₀.₈Y₀.₂O₁.₀₉N₀.₂₇ on InAs", "family": "amorphous insulators on silicon, germanium and other cubic channels", "design": {"channel": "InAs", "host": "La", "guest": "Y", "share": 0.2, "nitrogen": 0.2}, "what": "one cell of amorphous La₀.₈Y₀.₂O₁.₀₉N₀.₂₇", "formula": "La31Y8N11O42", "method": "Quenched from the melt with the learned potential PET-MAD, which also gave the vibrations, and relaxed with its cell in r²SCAN (our DFT code). The gap with vibrations is from one snapshot, so its difference from the gap at rest is noisy. A gap is at Γ. It passes over one filled level for every 20 anions, and up to as many empty ones that are spread over fewer than ten atoms. The optical permittivity is from r²SCAN in VASP.", "check_against_measurements": {"summary": "This method failed its check, against internal photoemission from one group on 12 channels and photoemission from seven groups on silicon. Between channels, a change in the insulator's conduction edge over the channel's valence edge was 0.68 eV off (root mean square), where 0.5 was allowed and predicting no change gives 0.70. A change of insulator was 0.69 eV off for electrons, against 0.64, and 0.87 for holes, against 0.92. Without silica, both were about twice as far off as predicting no change. Against internal photoemission, the conduction edges of insulators other than silica lay 0.5 eV too low on silicon, on average, and 0.5 eV too high on germanium. Barriers for holes were 0.7 eV too high on average, and Al₂O₃'s and HfO₂'s on silicon 0.9 to 2.3 eV too high. Nine of the alloy channels weren't compared, SiGe among them. The channel's gap, which the barrier for electrons subtracts, is unchecked, as are the density, the permittivity and the bonds.", "properties": {}}, "caveats": ["By our own rule, a cell is partly crystallised if its cations' strongest Bragg peak is over half a perfect crystal's. Glassy ones have 0.15 to 0.4 of it, and some lie between.", "The hybrid's gaps of these glasses can miss those of real films by about 2 eV either way. Silica's is 9.9 eV against a measured 8.9 (Afanas'ev and Stesmans, 2000)."], "quench_ps": 13.8, "partly_crystallised": false, "density_g_cm3": 5.565, "optical_permittivity_zz": 4.488, "gap_ev": {"r2scan": 2.076, "hse06": 2.779, "dielectric_dependent_pbe0": 3.316, "dielectric_dependent_pbe0_with_vibrations": 3.263}, "cations": {"La": {"anions_around": 5.581, "median_bond_angstrom": 2.461}, "Y": {"anions_around": 5.625, "median_bond_angstrom": 2.283}}, "largest_force_left_ev_angstrom": 0.047, "structure_from_learned_potential": {"lattice_angstrom": [[12.053, 0.0, 0.0], [0.0, 12.053, 0.0], [0.0, 0.0, 12.053]], "sites_fractional": [["O", 0.471, 0.5077, 0.9119], ["Y", 0.1789, 0.4888, 0.2904], ["Y", 0.8954, 0.0014, 0.8116], ["La", 0.5238, 0.3928, 0.7481], ["O", 0.8525, 0.6395, 0.3284], ["La", 0.7837, 0.2232, 0.6095], ["La", 0.707, 0.7603, 0.2591], ["La", 0.2551, 0.756, 0.4732], ["N", 0.8766, 0.8734, 0.2801], ["O", 0.5659, 0.4167, 0.2979], ["O", 0.6466, 0.1511, 0.3787], ["N", 0.3152, 0.9126, 0.3925], ["O", 0.7663, 0.6432, 0.0919], ["La", 0.3862, 0.3198, 0.1967], ["La", 0.855, 0.7763, 0.5645], ["O", 0.8772, 0.1546, 0.9248], ["O", 0.4721, 0.8056, 0.6733], ["O", 0.5975, 0.7364, 0.9277], ["N", 0.7104, 0.3408, 0.8061], ["La", 0.4474, 0.5839, 0.3091], ["La", 0.6173, 0.9428, 0.6893], ["O", 0.3439, 0.0361, 0.8309], ["O", 0.1434, 0.5683, 0.4599], ["Y", 0.3771, 0.1459, 0.6854], ["O", 0.812, 0.8404, 0.7375], ["N", 0.4063, 0.2688, 0.8305], ["O", 0.2886, 0.2538, 0.0442], ["La", 0.9472, 0.968, 0.1213], ["O", 0.9263, 0.3485, 0.6778], ["O", 0.8509, 0.1144, 0.2191], ["La", 0.2184, 0.9444, 0.9255], ["O", 0.3317, 0.4034, 0.3813], ["O", 0.3137, 0.4954, 0.1449], ["O", 0.5129, 0.0777, 0.5872], ["O", 0.3892, 0.1653, 0.3395], ["La", 0.0815, 0.0071, 0.5302], ["Y", 0.2399, 0.2348, 0.4288], ["O", 0.5936, 0.589, 0.6971], ["O", 0.1244, 0.8512, 0.1736], ["O", 0.9069, 0.885, 0.955], ["La", 0.2405, 0.0001, 0.2363], ["Y", 0.7507, 0.5018, 0.7025], ["N", 0.6047, 0.9485, 0.2332], ["O", 0.142, 0.3454, 0.5493], ["La", 0.9925, 0.4735, 0.526], ["La", 0.2377, 0.6889, 0.1133], ["La", 0.9689, 0.2243, 0.3278], ["O", 0.849, 0.5602, 0.8428], ["O", 0.3043, 0.7732, 0.9414], ["La", 0.294, 0.4761, 0.569], ["La", 0.9, 0.3722, 0.8865], ["La", 0.5898, 0.568, 0.0463], ["O", 0.9382, 0.3584, 0.0718], ["La", 0.9043, 0.5161, 0.1755], ["La", 0.088, 0.2337, 0.703], ["La", 0.7974, 0.7327, 0.9112], ["O", 0.3145, 0.5254, 0.7512], ["N", 0.9101, 0.404, 0.3675], ["La", 0.7324, 0.488, 0.3989], ["O", 0.6158, 0.6428, 0.3906], ["La", 0.5266, 0.286, 0.4425], ["La", 0.655, 0.1288, 0.1752], ["Y", 0.4226, 0.1434, 0.9702], ["La", 0.5134, 0.8734, 0.0649], ["La", 0.0186, 0.7469, 0.3106], ["La", 0.2966, 0.4089, 0.9122], ["La", 0.4302, 0.6826, 0.8153], ["O", 0.4068, 0.312, 0.591], ["N", 0.7431, 0.0843, 0.7359], ["O", 0.5251, 0.2438, 0.0941], ["La", 0.0966, 0.2447, 0.0612], ["O", 0.0488, 0.815, 0.5028], ["N", 0.0728, 0.595, 0.1781], ["La", 0.7837, 0.0046, 0.3922], ["N", 0.5118, 0.6951, 0.1586], ["N", 0.918, 0.1164, 0.4964], ["O", 0.4024, 0.6307, 0.5033], ["O", 0.8289, 0.5872, 0.5649], ["La", 0.4924, 0.9903, 0.405], ["O", 0.1073, 0.3236, 0.875], ["O", 0.1289, 0.1017, 0.3648], ["O", 0.1528, 0.3052, 0.258], ["O", 0.667, 0.382, 0.5576], ["Y", 0.7026, 0.1723, 0.8866], ["O", 0.2677, 0.67, 0.3017], ["O", 0.2232, 0.1368, 0.5896], ["Y", 0.5625, 0.7003, 0.5563], ["O", 0.0512, 0.0406, 0.7327], ["O", 0.1125, 0.0581, 0.0601], ["N", 0.6805, 0.8603, 0.5158], ["O", 0.5919, 0.0517, 0.9813], ["O", 0.35, 0.9881, 0.0666]]}, "structure_after_r2scan": {"lattice_angstrom": [[12.29, 0.409, 0.082], [0.409, 12.305, -0.0], [0.082, -0.0, 11.544]], "sites_fractional": [["O", 0.492, 0.4988, 0.9019], ["Y", 0.1869, 0.4888, 0.2671], ["Y", 0.8483, 0.0289, 0.847], ["La", 0.5304, 0.4072, 0.7106], ["O", 0.9051, 0.6718, 0.4172], ["La", 0.7929, 0.2393, 0.6294], ["La", 0.7569, 0.7617, 0.3006], ["La", 0.3014, 0.7899, 0.5383], ["N", 0.9198, 0.8941, 0.3409], ["O", 0.5682, 0.4453, 0.2099], ["O", 0.6278, 0.1244, 0.3408], ["N", 0.3552, 0.8889, 0.3904], ["O", 0.7648, 0.6672, 0.1234], ["La", 0.4203, 0.319, 0.1829], ["La", 0.877, 0.7908, 0.5818], ["O", 0.778, 0.1534, 0.9713], ["O", 0.464, 0.7986, 0.6635], ["O", 0.6231, 0.7327, 0.9115], ["N", 0.6995, 0.3459, 0.8024], ["La", 0.4444, 0.6034, 0.2952], ["La", 0.6165, 0.9408, 0.7162], ["O", 0.3006, 0.0502, 0.8293], ["O", 0.134, 0.5731, 0.4473], ["Y", 0.3575, 0.1461, 0.6818], ["O", 0.8062, 0.8662, 0.7662], ["N", 0.4441, 0.2482, 0.8147], ["O", 0.3132, 0.2442, 0.0454], ["La", 0.9747, 0.9666, 0.1566], ["O", 0.9097, 0.3873, 0.6835], ["O", 0.8516, 0.1096, 0.2325], ["La", 0.2084, 0.9384, 0.9394], ["O", 0.3471, 0.4203, 0.3569], ["O", 0.2951, 0.4701, 0.1044], ["O", 0.4921, 0.073, 0.575], ["O", 0.3708, 0.1699, 0.3211], ["La", 0.0695, 0.0208, 0.507], ["Y", 0.2254, 0.2404, 0.4209], ["O", 0.6205, 0.5736, 0.684], ["O", 0.153, 0.8558, 0.1586], ["O", 0.8755, 0.9075, 0.9998], ["La", 0.2689, 0.9926, 0.244], ["Y", 0.7819, 0.5121, 0.7538], ["N", 0.6286, 0.9073, 0.2213], ["O", 0.1244, 0.3652, 0.5305], ["La", 0.9681, 0.5059, 0.5072], ["La", 0.2457, 0.6788, 0.0867], ["La", 0.9566, 0.2483, 0.3083], ["O", 0.8236, 0.5259, 0.9344], ["O", 0.2814, 0.7629, 0.9027], ["La", 0.2831, 0.4848, 0.547], ["La", 0.8671, 0.3088, 0.9185], ["La", 0.6092, 0.5544, 0.0384], ["O", 0.9463, 0.3329, 0.0967], ["La", 0.909, 0.5212, 0.1497], ["La", 0.0777, 0.2717, 0.6989], ["La", 0.8072, 0.7455, 0.9332], ["O", 0.3393, 0.5209, 0.7357], ["N", 0.8708, 0.4234, 0.3463], ["La", 0.6879, 0.4455, 0.3697], ["O", 0.6316, 0.6286, 0.3805], ["La", 0.5077, 0.2269, 0.4546], ["La", 0.6796, 0.0841, 0.142], ["Y", 0.413, 0.1126, 0.9624], ["La", 0.5269, 0.8474, 0.0609], ["La", 0.0734, 0.7383, 0.3375], ["La", 0.3206, 0.3999, 0.9031], ["La", 0.4374, 0.6736, 0.822], ["O", 0.3573, 0.2948, 0.5671], ["N", 0.7161, 0.0947, 0.7275], ["O", 0.5428, 0.2003, 0.0654], ["La", 0.1278, 0.2528, 0.0621], ["O", 0.1044, 0.8327, 0.5332], ["N", 0.0647, 0.6019, 0.1736], ["La", 0.7947, 0.0268, 0.4122], ["N", 0.4606, 0.6768, 0.1025], ["N", 0.9168, 0.1455, 0.4888], ["O", 0.4146, 0.6304, 0.5036], ["O", 0.8784, 0.6279, 0.6618], ["La", 0.5301, 0.9517, 0.401], ["O", 0.1436, 0.3305, 0.8732], ["O", 0.1301, 0.1009, 0.3433], ["O", 0.1401, 0.318, 0.2635], ["O", 0.6363, 0.3421, 0.532], ["Y", 0.6236, 0.1942, 0.8715], ["O", 0.2657, 0.6582, 0.2833], ["O", 0.1928, 0.139, 0.5893], ["Y", 0.5804, 0.6931, 0.5538], ["O", 0.9476, 0.1623, 0.7897], ["O", 0.1087, 0.07, 0.0576], ["N", 0.6847, 0.8453, 0.5129], ["O", 0.5674, 0.0085, 0.9168], ["O", 0.3569, 0.9672, 0.0606]]}, "run_times": ["r²SCAN and HSE06 on the channel's crystal in our DFT code (8 atoms): 52 s on 16 vCPUs (AMD EPYC).", "melt, quench and vibrations of the glass with PET-MAD, 6 runs (92 atoms): 670 to 2,050 s each on 4 vCPUs (AMD EPYC, Intel Xeon).", "r²SCAN relaxation of the glass in our DFT code, 6 runs (92 atoms): 387 to 1,083 s each on 16 vCPUs (AMD EPYC, Intel Xeon).", "levels of the glass in our DFT code, once with HSE06 and twice with dielectric-dependent PBE0, 6 runs (92 atoms): 293 to 588 s each on 16 vCPUs (AMD EPYC, Intel Xeon).", "melt and quench of the insulator on the channel with PET-MAD, 10 runs (241 atoms): 546 to 1,557 s each on 16 vCPUs (AMD EPYC, Intel Xeon).", "r²SCAN relaxation of the stack in our DFT code, 10 runs (241 atoms): 562 to 1,606 s each on 16 vCPUs (AMD EPYC, Intel Xeon)."]}